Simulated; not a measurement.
{"formula": "CrP2Se6", "space_group": "R3", "property": "lattice thermal conductivity", "of": {"temperature_K": 300}, "method": {"name": "the phonons' Boltzmann equation with three-phonon, four-phonon and isotope scattering but none by electrons or spins, and wave-like tunnelling between branches, on forces from r²SCAN+rVV10", "program": "The DFT code, phono3py 4.13 and FourPhonon 1.3, with our own scripts for the force constants", "known_error": "In our test on six metals, against the lattice's part in published calculations that have the electrons' scattering, three came within 15% and three were about 2 to 4 times too high, and four carbides and nitrides that we checked for their high values were 4 to 9 times too high."}, "notes": ["The crystal is taken as perfectly ordered, and any mixing of its elements on one kind of site, as in a solid solution, would usually lower the conductivity, and greatly if their masses differ widely.", "The conductivity is a mean over directions, for the perfect lattice as it is at 0 K, whether or not that survives to this temperature.", "The force constants were fitted to the forces in 158 randomly displaced supercells, without the long-range forces of Born charges, which need a gap.", "Across weak bonds the value is the least sure: in three layered crystals, other random supercells moved it by 11 to 24%, and the ratio of the best direction to the worst by up to 37%.", "The forces are those of the ferromagnetic state that was calculated, at 0 K. Heat that the spins carry is left out, and so is their scattering of phonons. That scattering would lower the lattice's part, above all where the spins are disordered.", "The strongest bonds set the cubic forces' share, which says little of a loosely held atom.", "The carriers' medians are weighted by the heat that each mode carries, and that of the free path needn't be the product of the other two. These medians follow whichever modes still carry the heat, so more scattering can raise them.", "The carriers' speed along a direction is only its part that way, and the figures that name no direction are of the mean.", "Branches are counted from the lowest at each wavevector.", "The phonons' mesh has 1,089 wavevectors, and a listed mode's share of the heat is that of all its equivalent wavevectors together. The modes nearest Γ also stand for the longer waves that the mesh misses, so their shares, and those of the lowest frequencies, depend on the mesh.", "Tunnelling between branches is in the conductivity, and is left out of the shares of the heat and of the medians.", "The grains' walls are taken to scatter every phonon. The values by axis within one grain include tunnelling.", "An element's sites are numbered in the order in which the structure lists them.", "The heat capacity and the diffusivity too are the vibrations' alone.", "The supercells' electrons are smeared by 0.2 eV, which weakens any anomaly that comes from the Fermi surface.", "Wavevectors q are in the reciprocal axes of the conventional cell.", "The remaining notes are on the crystal's structure and ground state.", "Without a U, r²SCAN+rVV10 can turn an insulating sulfide or selenide with moments into a metal, as r²SCAN did GaV₄S₈ in our tests, though most such metals had no gap in HSE06 either.", "r²SCAN+rVV10 can give a metal moments that are too large, or that the real one lacks, and can choose the wrong order."], "caution": "Some of these results are doubtful; see the notes after them.", "values": {"conductivity_W_per_m_K": 3.3, "conductivity_by_axis_W_per_m_K": {"a": 4.5, "b": 4.5, "c": 0.92}, "isotopically_pure_conductivity_W_per_m_K": 3.3, "conductivity_in_100_nm_grains_W_per_m_K": 2.1, "conductivity_by_axis_within_one_100_nm_grain_W_per_m_K": {"a": 2.9, "b": 2.9, "c": 0.55}, "frequency_below_which_heat_is_carried_in_100_nm_grains_cm-1": {"50%": 42, "90%": 107}, "percent_of_heat_by_the_lowest_three_branches_in_100_nm_grains": 79, "lattice_thermal_diffusivity_mm2_per_s": 2.1, "isochoric_heat_capacity_MJ_per_m3_K": 1.56, "heat_carriers": {"median_free_path_nm": 45, "median_speed_km_per_s": 1.9, "median_lifetime_ps": 19, "percent_of_heat_capacity_that_carries_half_the_heat": 1.2}, "heat_carriers_along_the_best_direction": {"median_speed_km_per_s": 1.6, "median_lifetime_ps": 17, "percent_of_heat_capacity_that_carries_half_the_heat": 0.79}, "heat_carriers_along_the_worst_direction": {"median_speed_km_per_s": 1.2, "median_lifetime_ps": 38, "percent_of_heat_capacity_that_carries_half_the_heat": 0.19}, "frequency_below_which_heat_is_carried_cm-1": {"50%": 36, "90%": 92}, "percent_of_heat_by_frequency_cm-1": {"0 to 20": 14, "20 to 40": 44, "40 to 60": 24, "60 to 80": 6, "80 to 100": 3, "100 to 120": 5, "over 120": 3}, "percent_of_heat_by_branch": {"1": 19, "2": 28, "3": 39, "4": 1, "5": 1, "6": 0, "7 to 27": 11}, "modes_that_carry_the_most_heat": [{"branch": 3, "at": "q = (1/11, 0, 0)", "equivalent_wavevectors": 6, "frequency_cm-1": 22, "speed_km_per_s": 3.8, "lifetime_ps": 81, "percent_of_heat": 7.0}, {"branch": 3, "at": "q = (1/11, 0, 1/3)", "equivalent_wavevectors": 6, "frequency_cm-1": 23, "speed_km_per_s": 3.5, "lifetime_ps": 56, "percent_of_heat": 3.7}, {"branch": 3, "at": "q = (0, 1/11, 1/3)", "equivalent_wavevectors": 6, "frequency_cm-1": 23, "speed_km_per_s": 3.5, "lifetime_ps": 52, "percent_of_heat": 3.5}, {"branch": 2, "at": "q = (1/11, 0, 0)", "equivalent_wavevectors": 6, "frequency_cm-1": 12, "speed_km_per_s": 2.1, "lifetime_ps": 110, "percent_of_heat": 2.9}, {"branch": 3, "at": "q = (1/11, 1/11, 0)", "equivalent_wavevectors": 6, "frequency_cm-1": 37, "speed_km_per_s": 3.4, "lifetime_ps": 30, "percent_of_heat": 1.6}, {"branch": 3, "at": "q = (1/11, 1/11, 1/3)", "equivalent_wavevectors": 6, "frequency_cm-1": 36, "speed_km_per_s": 3.3, "lifetime_ps": 31, "percent_of_heat": 1.5}, {"branch": 1, "at": "q = (0, 1/11, 1/3)", "equivalent_wavevectors": 6, "frequency_cm-1": 14, "speed_km_per_s": 2.0, "lifetime_ps": 62, "percent_of_heat": 1.4}, {"branch": 2, "at": "q = (0, 1/11, 1/3)", "equivalent_wavevectors": 6, "frequency_cm-1": 14, "speed_km_per_s": 1.9, "lifetime_ps": 66, "percent_of_heat": 1.2}], "heat_capacity_weighted_anharmonic_linewidth_percent_of_frequency": 1.3, "cubic_forces_at_classical_thermal_displacements_percent_of_harmonic": 19, "four_phonon_percent_of_heat_carrying_phonons_scattering": 6, "tunnelling_percent_of_conductivity": 2}, "structure": {"cell": {"a": 6.158, "c": 19.956}, "sites": [["Cr", "3a", 0, 0, 0], ["P", "3a", 0, 0, 0.2776], ["P", "3a", 0, 0, 0.3872], ["Se", "9b", 0.0027, 0.31, 0.0832], ["Se", "9b", 0.002, 0.6941, 0.916]], "relaxed_in": "r²SCAN+rVV10", "starting_structure": "a calculated one from the Alexandria database"}, "ground_state": {"method": "r²SCAN+rVV10", "program": "dft", "energy_above_hull_meV_per_atom": 22, "magnetic_order": "ferromagnetic"}, "notes_on_the_results": {"notes": ["Its phonons live so long that scattering by electrons, which is left out, may well dominate. So the conductivity may be several times too high, and fall too fast with temperature.", "In r²SCAN+rVV10 the crystal has no gap, or one of under 0.1 eV. Heat that electrons carry, which is most of a good metal's, is left out, and so is their scattering of phonons. In our test, InAs, InSb and black phosphorus, whose calculated gaps are under 0.1 eV, came within 13% of their measured conductivities. Cu, TiC and θ-TaN came within 15% of the lattice's part in published calculations that have that scattering, but W was 4 times as high. Al was about 2 to 3.5 times as high as published even without it. TiN, HfN, TaC and NbC, which were checked for their high values, were 4 to 9 times as high as published lattice parts.", "The conductivity would be 7% higher without four-phonon scattering, and 5% lower in the relaxation-time approximation.", "Our own correction for the longest sound waves, which phono3py's mesh samples poorly, gives 11% of the conductivity.", "By the fitted force constants, the lowest optical mode at Γ is 63 cm⁻¹, with 98% of its kinetic energy on Se (49% on Se2 and 48% on Se1); and the lowest mode of the waves that double the cell, at q = (0, 0, 3/2), is 20 cm⁻¹, moving the atoms mostly perpendicular to c, with 80% of its kinetic energy on Se (40% on Se1 and 40% on Se2) and 11% on P. Under 40 cm⁻¹ the fit can be off by tens of cm⁻¹, and can hide a weak instability. A mode can be low because its atoms are heavy, so these shares needn't show which atom is held most loosely.", "A separate calculation of its harmonic spectrum, by frozen waves, found no imaginary mode at its own wavevectors."]}, "run_times": {"this_property": ["Drawing of randomly displaced supercells: 2 s on 4 vCPUs (Intel Xeon).", "r²SCAN+rVV10 single point, 162 runs (spin-polarised): from 31 s (36 atoms, 16 k-points) to 1.8 min (45 atoms, 60 k-points) on 16 vCPUs (AMD EPYC), summing to 2.4 h.", "phono3py and FourPhonon, phonon Boltzmann transport with three-phonon scattering and randomly sampled four-phonon processes, after a fit of force constants to given forces (9 atoms, 1,089 three-phonon q-points): 3.0 min on 16 vCPUs (AMD EPYC).", "Together these used 40 vCPU-hours."]}}